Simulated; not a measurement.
{"formula": "BiPS4", "space_group": "Ibca", "property": "the band gap in LAK, TASK, mTASK or HLE17, semilocal stand-ins for a hybrid", "method": {"name": "a meta-GGA made for gaps, starting from the crystal as relaxed in r²SCAN+rVV10", "program": "VASP 6.6.1", "settings": {"functional": "HLE17"}, "run_in": "HLE17", "in_general": "Each meta-GGA is self-consistent on the ground state's structure and magnetic order, without spin–orbit coupling. Against measured gaps, our mean signed errors for s–p semiconductors and for insulators over 4.5 eV were: TASK +0.1 and −0.5 eV, mTASK +0.4 and +0.5, LAK −0.2 and −2.4, HLE17 −0.3 and −1.7, and r²SCAN −0.6 and −2.5. All were low for oxides with empty d shells, and TASK averaged −0.7 in oxides and fluorides. VASP gives the levels, and our own scripts find the band edges. Any check in GPAW calls Libxc through a wrapper of our own for LAK and HLE17, and makes some of its PAW files afresh.", "caveats": ["HLE17's authors scaled its exchange and correlation empirically, partly to match semiconductors' measured band gaps, and this crystal may have been among those used."]}, "structure": {"cell": {"a": 11.058, "b": 10.6, "c": 19.535}, "sites": [["Bi", "8e", 0, 0.25, 0.1059], ["Bi", "8e", 0, 0.25, 0.3624], ["P", "8c", 0.0366, 0, 0.25], ["P", "8d", 0.25, 0.2814, 0], ["S", "16f", 0.0707, 0.0046, 0.6646], ["S", "16f", 0.0958, 0.1108, 0.4964], ["S", "16f", 0.1409, 0.1584, 0.2578], ["S", "16f", 0.2404, 0.1738, 0.0864]], "relaxed_in": "r²SCAN+rVV10", "starting_structure": "a measured one from the Crystallography Open Database"}, "values": {"band_gap_in_HLE17_in_eV": 2.03, "excess_of_the_least_direct_gap_over_the_band_gap_in_HLE17_in_eV": 0.01}, "notes_on_the_results": {"notes": ["Band gap in HLE17, by VASP, on the structure that r²SCAN+rVV10 gave: 2.03 eV, indirect, from a point near k = (0.12, 0, 1) to the zone-boundary point k = (0, 0, 1). At their nearest, the two edges' k-points lie 0.07 Å⁻¹ apart. The least direct gap is 2.05 eV, at the zone-boundary point k = (0, 0, 1). Here k is in the reciprocal axes of the conventional cell.", "Band gap in r²SCAN+rVV10 itself, by our DFT code in the ground state: 1.78 eV, direct, at the zone-boundary point k = (0, 0, 1)."]}, "run_times": {"this_calculation": ["VASP, HLE17 ground state and band-edge search (48 atoms, 12 k-points): 63 min on 16 vCPUs (AMD EPYC)."]}}